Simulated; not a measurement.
{"formula": "Y4ZrPd15", "space_group": "P4/mmm", "property": "optical response and colour of a metal", "method": {"name": "r²SCAN", "program": "dft", "known_error": "In our tests on 21 metals, its reflectance near 633 nm missed the measured one by 4 percentage points in the median, but by 19 to 28 in copper, TiN and AuAl₂, and in an earlier test by 38 in VN."}, "notes": ["The spectrum is that of independent particles, without local fields or spin–orbit coupling. The free electrons' damping isn't calculated, but taken as 0.1 eV. The transitions between bands are smeared by 0.1 eV, and their lifetimes, which would smooth peaks and dips, are left out.", "A reflectance is a flat surface's at normal incidence, and the colour is that of its mirror reflection in daylight. They and ε are means over polarisations. The film is free-standing and has that mean ε, and the sunlight is AM1.5G. The sphere is far smaller than the wavelength, and a value for a range is a mean over photon energy.", "The lowest plasmon is taken as the first energy at which ε₁ rises through zero with an ε₂ under 2, or under 5 if that zero is sharp. The strongest peak of energy loss can lie far higher. Over 8 eV ε₁ often grazes zero, so the plasmon can be many eV wide, and another zero could have counted. Its energy hasn't been tested against measurement."], "values": {"unscreened_plasma_energy_of_free_electrons_eV": 4.05, "polarisation_of_plasmon_and_onset": "none, as they are those of the mean ε", "lowest_plasmon_eV": 9.46, "interband_onset_eV": null, "reflectance_percent": {"450 nm": 60, "550 nm": 54, "633 nm": 51, "650 nm": 50}, "permittivity_at_633_nm": {"ε1": 23, "ε2": 21}, "interband_ε2": {"0.5 eV": 13, "0.75 eV": 3.6, "1 eV": 4.6, "1.25 eV": 8.0, "1.5 eV": 6.5, "2 eV": 22, "3 eV": 22, "5 eV": 10}, "colour_CIELAB": {"L*": 78, "a*": 0, "b*": -5, "C*": 5}, "sunlight_absorbed_by_an_opaque_piece_percent": 50, "daylight_through_a_10_nm_film_percent": 15, "width_of_hyperbolic_range_eV": 0.0, "absorption_of_a_small_sphere_in_water_um2_per_um3": {"400 to 700 nm": 7.9, "700 to 1350 nm": 4.2}, "mean_interband_ε2_from_800_to_2500_nm": 6.1}, "structure": {"cell": {"a": 4.074, "c": 20.385}, "sites": [["Y", "2g", 0, 0, 0.1982], ["Y", "2g", 0, 0, 0.399], ["Zr", "1a", 0, 0, 0], ["Pd", "1c", 0.5, 0.5, 0], ["Pd", "2e", 0, 0.5, 0.5], ["Pd", "2h", 0.5, 0.5, 0.1961], ["Pd", "2h", 0.5, 0.5, 0.399], ["Pd", "4i", 0, 0.5, 0.0944], ["Pd", "4i", 0, 0.5, 0.2977]], "relaxed_in": "r²SCAN", "starting_structure": "a guess, made by putting other elements into another crystal's structure, and relaxing or resizing it with learned potentials"}, "ground_state": {"method": "r²SCAN", "program": "dft", "energy_above_hull_meV_per_atom": 0, "magnetic_order": "none"}, "notes_on_the_results": {"notes": ["The mean ε₁ first rises through zero at 0.92 eV, but with an ε₂ of 5.5 that is too damped to count as a plasmon. The lowest zero that is sharp, or has little loss, is the plasmon at 9.46 eV.", "Up to 8 eV, the mean ε₂ of the transitions between bands has a local peak of 30 at 2.6 eV. It is already over 1 at 0.3 eV, the lowest energy that is looked at, so no onset is given. A clear window, in which it stays under 1 just above the plasmon, is looked for only where the plasmon lies under 5 eV.", "Between 0.5 and 5 eV, a small sphere of it in water absorbs with its most prominent peak at 0.88 eV, where its cross-section for each volume is 17 μm² per μm³ and ε is −2.9 + 5.2i. By 5 eV that cross-section has risen further, to 54. The sphere's plasmon needs ε₁ near −3.5 and a small ε₂.", "From 2.73 eV to 2.88 eV, ε₁ is negative for one polarisation and positive for another, and that is the widest of several such stretches. But to count as hyperbolic it has to be larger in size than ε₂ in both, and no such range is 0.05 eV wide. Within that stretch it comes nearest at 2.79 eV, where ε is −3.2 + 29i across c and 3.0 + 27i along c."]}, "run_times": {"this_property": ["r²SCAN single point with independent-particle optics (20 atoms, 256 k-points, 128-point k-mesh for the optics, 365 bands, k·p interpolation between the k-points): 2.0 min on 16 vCPUs (Intel Xeon)."]}}